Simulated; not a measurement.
{"material": "amorphous SiO₂/largely crystalline HfO₂ with an oxide layer of 50% Eu and 50% Lu, at 10.9×10¹⁴ cations/cm²", "family": "thinner and thicker dipole layers between amorphous silica and largely crystalline hafnia", "design": {"dopant": "Eu", "codopant": "Lu", "share": 50, "cations": 12}, "added_cations_1e14_per_cm2": {"Eu": 5.44, "Lu": 5.44}, "method": "Learned potentials made this structure. NEP89 quenched the two films, and PET-MAD relaxed them, and then, with every mass set to 25 u, melted the middle of the stack at 5000 K, held it at 3200 K for 4.5 ps, cooled it to 1400 K in 9 ps and then to 100 K, and relaxed it. r²SCAN in VASP at 420 eV (PAW, Γ point, dipole correction) then relaxed it for up to 12 steps, towards 0.12 eV/Å. Atoms tagged 0 stayed where the potentials put them, and those tagged 2 moved as one body. A threshold shift is the vacuum step of a blank, which is the same stack with a layer of HfO₂, less this stack's. The learned potential is poor for open 4f shells, so it melted Y in place of Eu, and only the DFT relaxation tells the two apart. There Eu is trivalent, with its 4f electrons held in the core, so their levels are left out of the gap. Our DFT code has no PAW file of Eu, Gd or Yb with 4f in the core, so VASP calculated these cells. The undoped ones are our DFT code's. The blank's layer has as many cations as this one. What HSE06 adds to the blank is taken from a blank with eight. No cell was tested for whether bonds still join the silica to the hafnia.", "check_against_measurements": "At this dose the method failed its check. With La, Al and Y, mean shifts from the blank were 0.37 V off, where predicting no shift gives 0.29, though the three came out in the measured order. From the stack with no layer, which wasn't the check's zero, they were 0.20 V off. The measured values were interpolated or scaled from other doses, and the other elements and quantities are unchecked at this one. No measured shift was compared for Eu. No measured shift was compared for Lu.", "limits": "There is no silicon channel, gate metal or fixed charge, and the layer was put at the interface by hand. The potentials have no explicit long-range electrostatics. PET-MAD's energies favour large dipoles more than r²SCAN's do, so it probably exaggerates differences between layers. The slab's free faces can set its gap. The melt's height is fixed by an assumed volume for each oxide, which the added thickness mostly repeats.", "note": "This is one small glass. Its step scatters from glass to glass by 0.6 to 1.2 V, depending on the layer, so only the mean of many is a prediction. A state's shares are of its weight inside VASP's PAW spheres, and another division would give other shares.", "zero_of_the_shifts": "The blank only adds HfO₂ to HfO₂, which should shift nothing, yet its vacuum step lies 0.41 ± 0.05 V from that of the stack with no layer, for an unknown cause. So the zero of these shifts is unsure by about that much, and those from the blank were mostly more negative than the measured ones.", "threshold_shift_of_all_cells_V": {"mean": -0.545, "standard_error": 0.083, "cells": 128, "mean_from_the_stack_with_no_layer": -0.135}, "r2SCAN": {"vacuum_step_hafnia_less_silica_eV": -0.394, "slab_gap_eV": 4.079, "highest_filled_state_shares": {"O": 0.94, "Si": 0.0, "Hf": 0.06, "Lu": 0.0, "Eu": 0.0}, "lowest_empty_state_shares": {"O": 0.21, "Si": 0.05, "Hf": 0.03, "Lu": 0.04, "Eu": 0.67}, "threshold_shift_V": -1.589, "largest_force_left_eV_per_angstrom": 0.168, "dopants": {"Eu": {"effective_coordination_number": 5.71, "oxygen_bond_angstrom": 2.343, "share_of_its_oxygens_on_Si": 0.37, "share_of_its_oxygens_on_Hf": 0.57}, "Lu": {"effective_coordination_number": 5.29, "oxygen_bond_angstrom": 2.205, "share_of_its_oxygens_on_Si": 0.4, "share_of_its_oxygens_on_Hf": 0.53}}, "Si_O_Si_bridges": 40, "oxygens_on_one_Si": 16, "O_O_bonds": 0}, "structure_from_the_learned_potentials": {"cell_angstrom": [10.5, 10.5, 30.0], "elements": "O O O O Si O Si O O O O O Si O O Si Si Si O Si Si O O O Si O Si O O Si O O O Si O O O O O Si Si O O Si O O O O O Si Si O O O O O O Si Si O Si O O O Si Si O O Si O O Si O O Hf Hf O O O O O O O O O Hf Hf O Hf O Hf Hf Hf Hf O O Hf O Hf O O O O O O O O Hf Hf O Hf Hf Hf O O O Hf O O O O O O Hf O Hf O O O O O O Hf Hf O O O Hf O O O O Hf Hf O Lu O Lu O Eu O O Eu O O Eu Eu Lu Lu O O O O O O O O O Lu O Eu Eu Lu O", "tags": "101100001101111010111001000011101101111100010001011101000000111001010010112112121122211212111222212212111212222211222221211211111212212111122212111111111111111111111111111111", "positions_angstrom": [[5.518, 3.802, 12.902], [8.443, 6.073, 7.647], [7.794, 5.383, 12.949], [4.996, 9.378, 11.594], [9.724, 2.888, 8.128], [2.887, 0.908, 7.833], [4.263, 3.494, 6.801], [10.034, 6.24, 5.637], [0.691, 9.181, 10.023], [3.763, 1.533, 12.821], [4.219, 4.968, 6.134], [8.52, 6.109, 10.317], [3.468, 1.81, 9.078], [7.151, 8.013, 12.228], [6.875, 8.206, 15.471], [7.697, 0.242, 5.658], [2.435, 1.827, 11.947], [8.454, 5.959, 6.014], [7.264, 1.919, 11.312], [0.633, 9.601, 11.642], [6.797, 4.311, 13.75], [3.634, 6.554, 7.996], [2.22, 6.694, 5.831], [1.751, 3.211, 12.445], [1.938, 1.7, 6.746], [7.77, 4.581, 5.424], [6.352, 8.117, 5.918], [4.83, 7.526, 5.773], [2.753, 6.167, 10.357], [4.924, 9.784, 9.998], [7.551, 3.938, 9.371], [3.028, 2.708, 6.045], [8.9, 8.824, 8.821], [8.546, 5.194, 8.99], [8.655, 2.882, 6.941], [9.24, 2.003, 9.418], [3.343, 5.143, 17.575], [7.638, 2.993, 14.138], [2.512, 2.343, 10.301], [8.219, 2.801, 10.442], [7.491, 9.409, 8.301], [9.236, 10.458, 5.214], [0.541, 7.594, 7.732], [6.932, 7.247, 16.783], [6.641, 9.567, 5.186], [3.904, 3.24, 8.393], [10.012, 4.357, 8.763], [6.47, 9.749, 9.508], [6.643, 8.289, 7.5], [3.838, 7.076, 9.539], [8.858, 5.387, 11.753], [5.319, 6.997, 10.313], [7.672, 0.173, 7.292], [1.568, 0.436, 11.832], [0.144, 10.117, 7.499], [0.609, 8.67, 5.331], [5.844, 3.1, 6.63], [0.024, 8.908, 8.58], [0.727, 7.261, 6.132], [7.322, 1.73, 5.106], [0.715, 7.012, 13.12], [9.23, 3.824, 11.357], [4.646, 7.189, 12.823], [1.306, 0.767, 5.574], [0.179, 10.134, 5.869], [5.662, 7.788, 11.742], [0.671, 2.4, 7.547], [10.13, 7.47, 14.227], [3.73, 6.478, 6.398], [7.495, 7.1, 5.372], [4.509, 0.838, 9.816], [7.357, 3.101, 6.012], [5.144, 3.682, 18.903], [2.784, 0.472, 19.966], [7.454, 7.206, 24.466], [0.85, 3.84, 20.774], [3.525, 3.793, 15.447], [8.602, 1.956, 24.894], [8.196, 3.296, 17.464], [8.928, 3.708, 23.081], [4.218, 9.155, 17.507], [10.138, 5.413, 21.259], [3.352, 5.453, 24.892], [0.955, 3.704, 22.888], [0.916, 8.956, 24.847], [0.967, 10.483, 20.752], [5.114, 4.119, 16.671], [8.604, 8.954, 24.894], [6.378, 3.806, 20.718], [6.203, 3.708, 22.881], [3.895, 9.156, 19.599], [3.963, 1.894, 19.146], [0.546, 7.213, 20.664], [7.455, 3.706, 24.468], [3.358, 8.96, 24.89], [6.162, 8.958, 24.835], [4.794, 8.958, 23.361], [10.334, 3.565, 19.061], [10.046, 8.957, 23.372], [3.357, 1.957, 24.89], [7.074, 8.415, 17.959], [3.674, 3.706, 23.073], [7.677, 0.324, 14.445], [4.922, 5.194, 21.194], [2.021, 8.645, 20.329], [3.678, 7.207, 23.081], [2.523, 3.354, 19.629], [4.794, 1.958, 23.36], [7.458, 0.205, 24.467], [0.913, 1.958, 24.849], [10.045, 1.958, 23.373], [2.207, 3.705, 24.471], [6.405, 0.36, 20.799], [8.067, 10.178, 20.021], [8.927, 7.21, 23.076], [6.157, 5.457, 24.838], [2.207, 7.206, 24.472], [6.204, 7.205, 22.879], [0.956, 7.209, 22.887], [4.98, 2.022, 21.128], [3.677, 0.209, 23.074], [0.032, 0.075, 18.958], [1.746, 7.963, 17.123], [2.212, 0.206, 24.472], [8.074, 0.524, 17.491], [8.928, 4.93, 18.211], [7.513, 2.137, 20.594], [0.278, 1.86, 16.409], [5.331, 0.372, 19.034], [0.91, 5.461, 24.839], [1.944, 5.678, 20.449], [8.6, 5.459, 24.89], [4.791, 5.456, 23.363], [3.696, 5.269, 19.637], [6.161, 1.959, 24.834], [5.084, 9.236, 21.157], [0.06, 1.894, 21.13], [3.598, 7.267, 17.075], [10.198, 8.972, 21.292], [8.93, 0.206, 23.081], [0.956, 0.206, 22.892], [6.205, 0.206, 22.881], [8.894, 9.155, 18.484], [10.041, 5.46, 23.366], [2.344, 10.311, 15.017], [3.642, 9.023, 13.865], [1.457, 8.345, 12.442], [3.628, 1.554, 15.155], [8.309, 6.373, 16.849], [1.373, 4.594, 10.879], [2.94, 1.646, 17.391], [3.697, 7.28, 15.127], [6.146, 10.216, 16.596], [1.834, 5.953, 13.505], [5.026, 10.496, 14.606], [8.662, 1.854, 15.784], [3.896, 5.385, 13.812], [10.463, 7.141, 16.361], [6.261, 1.5, 13.14], [9.876, 7.362, 18.997], [0.151, 5.137, 16.995], [7.695, 4.897, 19.783], [3.806, 8.75, 9.377], [6.076, 4.978, 15.053], [9.709, 9.674, 12.312], [5.653, 6.3, 17.148], [10.339, 6.061, 12.011], [9.82, 9.156, 16.672], [8.304, 8.888, 13.753], [3.969, 7.18, 19.21], [1.504, 3.504, 17.284], [1.258, 10.327, 16.866], [8.974, 1.738, 19.121], [5.496, 2.166, 16.331]]}, "structure_after_r2SCAN": {"cell_angstrom": [10.5, 10.5, 30.0], "elements": "O O O O Si O Si O O O O O Si O O Si Si Si O Si Si O O O Si O Si O O Si O O O Si O O O O O Si Si O O Si O O O O O Si Si O O O O O O Si Si O Si O O O Si Si O O Si O O Si O O Hf Hf O O O O O O O O O Hf Hf O Hf O Hf Hf Hf Hf O O Hf O Hf O O O O O O O O Hf Hf O Hf Hf Hf O O O Hf O O O O O O Hf O Hf O O O O O O Hf Hf O O O Hf O O O O Hf Hf O Lu O Lu O Eu O O Eu O O Eu Eu Lu Lu O O O O O O O O O Lu O Eu Eu Lu O", "tags": "101100001101111010111001000011101101111100010001011101000000111001010010112112121122211212111222212212111212222211222221211211111212212111122212111111111111111111111111111111", "positions_angstrom": [[5.535, 3.924, 12.589], [8.443, 6.073, 7.647], [7.792, 5.463, 12.917], [5.053, 9.392, 11.572], [9.724, 2.888, 8.128], [2.887, 0.908, 7.833], [4.263, 3.494, 6.801], [10.034, 6.24, 5.637], [0.727, 9.143, 9.997], [3.869, 1.612, 12.666], [4.219, 4.968, 6.134], [8.333, 6.11, 10.231], [3.471, 1.815, 9.068], [7.311, 8.079, 12.087], [6.882, 8.192, 15.208], [7.697, 0.242, 5.658], [2.47, 1.774, 11.882], [8.454, 5.959, 6.014], [7.246, 1.853, 11.208], [0.74, 9.546, 11.602], [6.772, 4.314, 13.542], [3.634, 6.554, 7.996], [2.22, 6.694, 5.831], [1.641, 3.021, 12.472], [1.938, 1.7, 6.746], [7.77, 4.581, 5.424], [6.352, 8.117, 5.918], [4.83, 7.526, 5.773], [2.884, 6.134, 10.395], [4.932, 9.795, 9.98], [7.535, 3.878, 9.285], [3.028, 2.708, 6.045], [8.903, 8.832, 8.816], [8.514, 5.157, 8.954], [8.655, 2.882, 6.941], [9.274, 1.998, 9.421], [3.327, 5.162, 17.286], [7.576, 2.968, 13.885], [2.506, 2.34, 10.276], [8.2, 2.789, 10.399], [7.491, 9.409, 8.301], [9.236, 10.458, 5.214], [0.541, 7.594, 7.732], [6.9, 7.249, 16.529], [6.641, 9.567, 5.186], [3.904, 3.24, 8.393], [10.012, 4.357, 8.763], [6.473, 9.772, 9.49], [6.643, 8.289, 7.5], [3.902, 7.064, 9.537], [8.769, 5.468, 11.658], [5.417, 7.039, 10.254], [7.672, 0.173, 7.292], [1.783, 0.292, 11.755], [0.144, 10.117, 7.499], [0.609, 8.67, 5.331], [5.844, 3.1, 6.63], [0.024, 8.908, 8.58], [0.727, 7.261, 6.132], [7.322, 1.73, 5.106], [0.727, 6.944, 12.938], [9.142, 3.879, 11.319], [4.836, 7.223, 12.793], [1.306, 0.767, 5.574], [0.179, 10.134, 5.869], [5.804, 7.823, 11.677], [0.671, 2.4, 7.547], [10.256, 7.377, 14.132], [3.73, 6.478, 6.398], [7.495, 7.1, 5.372], [4.511, 0.843, 9.8], [7.357, 3.101, 6.012], [5.114, 3.675, 18.593], [2.726, 0.449, 19.603], [7.455, 7.21, 24.117], [0.824, 3.852, 20.448], [3.489, 3.759, 15.195], [8.603, 1.96, 24.545], [8.164, 3.261, 17.199], [8.929, 3.711, 22.732], [4.129, 9.146, 17.191], [10.129, 5.427, 20.923], [3.352, 5.456, 24.542], [0.955, 3.707, 22.539], [0.916, 8.959, 24.497], [0.938, 10.474, 20.44], [5.076, 4.09, 16.414], [8.604, 8.958, 24.545], [6.344, 3.809, 20.39], [6.204, 3.712, 22.532], [3.857, 9.135, 19.284], [3.933, 1.885, 18.9], [0.527, 7.218, 20.328], [7.455, 3.71, 24.118], [3.358, 8.963, 24.541], [6.162, 8.961, 24.486], [4.794, 8.962, 23.012], [10.298, 3.564, 18.769], [10.046, 8.96, 23.023], [3.358, 1.96, 24.541], [7.059, 8.409, 17.708], [3.674, 3.71, 22.724], [7.653, 0.287, 14.221], [4.891, 5.186, 20.869], [1.995, 8.65, 20.03], [3.679, 7.21, 22.732], [2.509, 3.35, 19.345], [4.794, 1.962, 23.011], [7.458, 0.208, 24.118], [0.914, 1.961, 24.5], [10.046, 1.961, 23.024], [2.208, 3.708, 24.122], [6.374, 0.351, 20.471], [8.043, 10.178, 19.755], [8.927, 7.213, 22.727], [6.158, 5.461, 24.489], [2.208, 7.21, 24.122], [6.205, 7.208, 22.53], [0.957, 7.213, 22.538], [4.936, 2.01, 20.812], [3.678, 0.213, 22.725], [-0.017, 0.086, 18.679], [1.708, 7.921, 16.985], [2.213, 0.209, 24.123], [8.091, 0.536, 17.267], [8.888, 4.884, 17.919], [7.44, 2.135, 20.229], [0.354, 1.818, 16.134], [5.293, 0.361, 18.722], [0.91, 5.464, 24.49], [1.889, 5.677, 20.057], [8.6, 5.463, 24.541], [4.792, 5.459, 23.014], [3.667, 5.275, 19.329], [6.162, 1.963, 24.485], [5.045, 9.24, 20.83], [0.025, 1.897, 20.809], [3.553, 7.245, 16.776], [10.179, 8.966, 20.952], [8.931, 0.21, 22.732], [0.956, 0.209, 22.542], [6.206, 0.209, 22.532], [8.859, 9.202, 18.203], [10.042, 5.463, 23.017], [2.351, 10.317, 14.736], [3.629, 9.019, 13.622], [1.553, 8.262, 12.349], [3.612, 1.542, 14.926], [8.242, 6.332, 16.608], [1.356, 4.6, 10.965], [3.016, 1.645, 17.109], [3.379, 7.241, 14.821], [6.112, 10.251, 16.363], [1.748, 5.707, 13.004], [4.985, 10.474, 14.378], [8.738, 1.838, 15.497], [3.901, 5.344, 13.522], [10.422, 7.144, 16.267], [6.242, 1.434, 13.0], [9.881, 7.391, 18.644], [0.067, 5.11, 16.678], [7.651, 4.899, 19.482], [3.818, 8.745, 9.388], [6.035, 4.925, 14.854], [9.85, 9.684, 12.326], [5.57, 6.354, 16.83], [10.214, 6.224, 11.803], [9.766, 9.174, 16.362], [8.393, 8.888, 13.691], [3.928, 7.176, 18.914], [1.519, 3.524, 16.967], [1.342, 10.278, 16.671], [8.974, 1.745, 18.868], [5.507, 2.173, 15.984]]}, "run_times": ["melt and quench of 2 cells with the learned potential PET-MAD, 64 runs (174 atoms): 2,977 to 5,186 s each on 4 vCPUs (AMD EPYC, Intel Xeon).", "r²SCAN relaxation in VASP, 128 runs (174 atoms): 2,202 to 7,858 s each on 16 vCPUs (AMD EPYC, Intel Xeon).", "HSE06 single point in VASP, 4 runs (174 atoms): 1,638 to 2,605 s each on 16 vCPUs (AMD EPYC, Intel Xeon)."]}